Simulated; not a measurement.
{"formula": "Ba2PuNbO6", "space_group": "C2/m", "property": "relaxed structure and formation energy", "method": {"name": "r²SCAN", "program": "dft", "known_error": "On compounds of Pa to Cm in our tests, with or without rVV10, it missed over 50 measured formation enthalpies by 0.07 to 0.08 eV per atom and 147 volumes by 2.2% on average."}, "notes": ["A learned potential took the relaxation's first steps, and DFT finished it. No distortion of lower symmetry was looked for, except any that an order of spins or orbitals brings, so the crystal may be unstable against one.", "The values with spin–orbit coupling rest on a further run, with no atom moved and the spins started along c. All the others leave it out. With Pa to Cm we haven't tested the coupling's effect on the formation energy against measurement, and it can differ much between functionals and between programs.", "The hull is built from a list of measured and predicted phases of these elements, in the same method. Most of those were relaxed by a learned potential and then loosely by DFT, which in a few left the potential's cell as it was.", "In our tests the cohesive energies of 22 transition metals missed by 0.4 eV per atom on average, and a compound carries its elements' errors in proportion.", "In our tests the cohesive energies of Th to Cm missed by up to 1 eV per atom.", "The density takes Pu's mass number as 244.", "A label such as O1 counts that element's sites, in the structure's order.", "The formation energy is relative to bcc Ba, distorted δ-Pu (not its usual form, antiferromagnetic in r²SCAN, unlike the real metal), bcc Nb and O₂ molecules.", "Our list of phases has no other structure of this formula, so none was compared.", "A partly filled 5f shell has several states in r²SCAN, and a calculation can end in one that is up to 0.1 eV per atom above the lowest, with another gap and another ranking of the magnetic orders.", "The moments on plutonium are the spins alone, without the orbital moment, which opposes the spin and is usually as large or larger. The real moments on plutonium, and their order, may be quite different, or they may vanish. With five 5f electrons plutonium's real moment is about 1 μB at most, and with six it is zero, so a larger spin here doesn't mean a larger real moment.", "Plutonium has no stable isotope, so this crystal is radioactive.", "Its two gaps alone don't show whether spin–orbit coupling has inverted the bands.", "With spin–orbit coupling a gap in r²SCAN is usually too narrow, unless the bands are inverted, so it needn't be nearer the real one than the gap without.", "r²SCAN can choose the wrong magnetic order, or give one to a crystal that really has none."], "caution": "Some of these results are doubtful; see the notes after them.", "values": {"formation_energy_eV_per_atom": -3.25, "energy_above_hull_meV_per_atom": 0, "cohesive_energy_eV_per_atom": 6.33, "band_gap_eV": 0.49, "gap_is_direct": false, "least_direct_gap_eV": 0.54, "density_g_per_cm3": 7.49, "volume_Å3_per_atom": 15.69, "magnetic_order": "ferromagnetic", "kind_of_order_is_decided_in_this_method": false, "net_moment_μB_per_formula_unit": 5.0, "formation_energy_with_spin_orbit_eV_per_atom": -3.244, "band_gap_with_spin_orbit_eV": 0.15, "dimensions_of_bonding": 3, "is_polar": false, "nearest_neighbours_Å": {"Nb–O": 2.01, "Pu–O": 2.3, "Ba–O": 2.72}, "neighbours": {"Ba": "12 O at 2.72 to 3.36 Å [distorted BaO₁₂ cuboctahedron]", "Pu": "6 O (4 at 2.30 and 2 at 2.34 Å) [PuO₆ octahedron]", "Nb": "6 O at 2.01 Å [NbO₆ octahedron]", "O1": "1 Nb at 2.01 Å, 1 Pu at 2.34 Å and 4 Ba (1 at 2.72, 2 at 3.03 and 1 at 3.36 Å)", "O2": "1 Nb at 2.01 Å, 1 Pu at 2.30 Å and 4 Ba (2 at 2.82 to 2.84 and 2 at 3.21 to 3.28 Å)"}, "shortest_distances_of_other_pairs_Å": {"Ba–Nb": 3.69, "Ba–Pu": 3.7}, "lowest_mixture_of_other_formulas": [{"formula": "BaNbO3", "space_group": "Pm-3m", "share_of_atoms": 0.5, "formation_energy_eV_per_atom": -3.116, "structure_is_from": "the Materials Project"}, {"formula": "BaPuO3", "space_group": "Pnma", "share_of_atoms": 0.5, "formation_energy_eV_per_atom": -3.34, "structure_is_from": "the Materials Project"}], "energy_above_that_mixture_meV_per_atom": -22}, "structure": {"cell": {"a": 10.48, "b": 6.01, "c": 6.077, "beta": 124.95}, "sites": [["Ba", "4i", 0.2488, 0, 0.7441], ["Pu", "2a", 0, 0, 0], ["Nb", "2d", 0, 0.5, 0.5], ["O", "4i", 0.27, 0, 0.2122], ["O", "8j", 0.0314, 0.2651, 0.3007]], "relaxed_in": "r²SCAN", "before_relaxation": {"source": "a calculated one, made by putting other elements into a structure from the Materials Project or the Crystallography Open Database and relaxing it with the learned potential PET-OMat", "space_group": "C2/m", "cell": {"a": 10.51, "b": 6.07, "c": 6.119, "beta": 125.36}, "sites": [["Ba", "4i", 0.2489, 0, 0.747], ["Pu", "2a", 0, 0, 0], ["Nb", "2d", 0, 0.5, 0.5], ["O", "4i", 0.2628, 0, 0.2213], ["O", "8j", 0.0217, 0.2613, 0.2856]]}}, "notes_on_the_results": {"notes": ["Another state ties with parallel spins, which are shown by convention.", "The lowest orders that were compared lie within 1 meV per magnetic atom of each other, so in this method the crystal would order only below about 10 K, if at all, unless other pairs of spins couple more strongly.", "Through its 12 O, Ba shares faces with 6 Ba, 4 Pu and 4 Nb, and corners with 12 Ba. Through its 6 O, Pu shares faces with 8 Ba, and corners with 6 Nb. Through its 6 O, Nb shares faces with 8 Ba, and corners with 6 Pu.", "The magnetic order is undecided, since the lowest states are too close to rank with confidence.", "The gap depends on the order: in r²SCAN and on the same k-points, another state, with opposed spins and no net moment, has a gap that is 0.20 eV wider.", "The band gap is indirect, from the zone-boundary point k = (0.5, 0.5, −0.5) to the zone-boundary point k = (1, 0, 0). Both edges of the gap belong to the majority spin. The least direct gap within one spin lies at the zone-boundary point k = (1, 0, 0). r²SCAN puts the filled 5f levels of plutonium too high and the empty ones too low, so the real gap may be much wider than r²SCAN's, as it was by 1.5 to 2 eV in our tests of three dioxides. Here k is in the reciprocal axes of the conventional cell."]}, "run_times": {"relaxation_and_ground_state": ["r²SCAN single point, 6 runs (spin-polarised): from 22 s (10 atoms, 72 k-points, light settings) to 1.7 min (20 atoms, 32 k-points, light settings) on 4 vCPUs, summing to 5.6 min.", "r²SCAN single point, 9 runs (spin-polarised): from 22 s (10 atoms, 6×6×6 k-mesh) to 65 s (40 atoms, 16 k-points, light settings) on 16 vCPUs (AMD EPYC), summing to 6.6 min.", "r²SCAN relaxation, 2 runs (spin-polarised): 83 s (20 atoms, 75 k-points, 3 steps) and 2.6 min (10 atoms, 6×6×6 k-mesh, 7 steps) on 16 vCPUs (AMD EPYC).", "r²SCAN single point with band energies, 2 runs (10 atoms, 6×6×6 k-mesh, spin-polarised): 32 s (bands at 227 k-points) and 38 s (bands at 27 k-points) on 16 vCPUs (AMD EPYC).", "r²SCAN single point with band energies (10 atoms, 4×4×4 k-mesh, bands at 13 k-points, spin-polarised): 26 s on 4 vCPUs (AMD EPYC).", "r²SCAN+SOC single point with band energies, 2 runs (10 atoms, 4×4×4 k-mesh): 51 s (bands at 13 k-points) and 2.1 min (with a search for the band edges over many further k-points) on 16 vCPUs (AMD EPYC).", "Together these used 4.3 vCPU-hours."]}}